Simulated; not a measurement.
{"formula": "H4B2O4", "space_group": "P2_1/c", "property": "relaxed structure and ground state", "method": {"name": "revPBE", "program": "dft", "in_general": "The crystal is relaxed with density functional theory in a plane-wave PAW code, using revPBE, a GGA functional, with spin. DFT starts from a learned potential's guess (PET-MAD or PET-OMat) where that lies near the starting structure, and from the starting structure too where the guess goes far. A few collinear magnetic orders are tried wherever a moment survives, and the relaxation keeps the starting symmetry unless such an order lowers it. All this is at 0 K, for perfectly ordered crystals, without zero-point energy, spin–orbit coupling, a Hubbard U or long-range dispersion forces."}, "notes": ["Its formula, as written here, counts as 2 formula units."], "caution": "Some of these results are doubtful; see the notes after them.", "structure": {"cell": {"a": 12.29, "b": 7.836, "c": 10.216, "beta": 140.59}, "sites": [["H", "4e", 0.0604, 0.2084, 0.0603], ["H", "4e", 0.2084, 0.5604, 0.7084], ["H", "4e", 0.3328, 0.6155, 0.3324], ["H", "4e", 0.3844, 0.1672, 0.8846], ["B", "4e", 0.0818, 0.5749, 0.0817], ["B", "4e", 0.4251, 0.0818, 0.4252], ["O", "4e", 0.0579, 0.7501, 0.558], ["O", "4e", 0.2501, 0.0579, 0.2502], ["O", "4e", 0.2496, 0.5203, 0.2492], ["O", "4e", 0.4796, 0.2505, 0.9799]], "relaxed_in": "revPBE", "starting_structure": "a measured one from the Crystallography Open Database", "before_relaxation": {"space_group": "P2_1/c", "cell": {"a": 7.409, "b": 7.666, "c": 7.042, "beta": 116.04}, "sites": [["H", "4e", 0.048, 0.211, 0.042], ["H", "4e", 0.208, 0.546, 0.708], ["H", "4e", 0.328, 0.605, 0.334], ["H", "4e", 0.392, 0.176, 0.901], ["B", "4e", 0.08, 0.5763, 0.0839], ["B", "4e", 0.4235, 0.0816, 0.4243], ["O", "4e", 0.0537, 0.7468, 0.5591], ["O", "4e", 0.2462, 0.0551, 0.2479], ["O", "4e", 0.2498, 0.5226, 0.2543], ["O", "4e", 0.4758, 0.2485, 0.9797]]}}, "values": {"volume_Å3_per_atom": 15.61, "density_g_per_cm3": 0.95, "formation_energy_eV_per_atom": -1.288, "band_gap_eV": 5.03, "least_direct_gap_eV": 5.04, "magnetic_order": "none"}, "measured": ["The calculation began from the structure of COD 7050579 (Baber et al., New Journal of Chemistry, 2003, doi:10.1039/b302496m)."], "notes_on_the_results": {"notes": ["Relaxed H₄B₂O₄ (its formula unit is taken as H₂BO₂): space group P2_1/c, 40 atoms in the primitive cell, 15.61 Å³ per atom, 0.95 g/cm³", "Neighbours: H1, H2, H3 and H4 have 1 O at 0.98 to 0.99 Å, and face 1 O at 1.81 to 1.90 Å (O–H···O 161 to 167°). B1 and B2 have 2 O at 1.38 Å (116° apart) and 1 B at 1.74 Å. O1, O2, O3 and O4 have 1 H at 0.98 to 0.99 Å and 1 B at 1.38 Å.", "The strongest bonds, judged by their lengths, form separate H₄B₂O₄ groups, and the shortest contact between those is H–O at 1.81 Å. Between atoms other than H it is O–O at 2.78 Å.", "DFT ends in this structure both from the starting structure and from a learned potential's guess.", "Formation energy: −1.288 eV per atom, from H₂ molecules, α-rhombohedral B (space group R-3m) and O₂ molecules.", "Magnetism: no moments survive from a start with parallel spins.", "Band gap (revPBE): 5.03 eV, indirect, from a point near k = (0, 0.25, 0) to Γ. At their nearest, the two edges' k-points lie 0.20 Å⁻¹ apart. The least direct gap is 5.04 eV, at Γ. Here k is in the reciprocal axes of the conventional cell."], "on_the_method": {"caveats": ["Its layers, chains or molecules are all but unbound in this functional, so its volume probably depends on where the relaxation stopped."]}}, "run_times": {"this_calculation": ["The learned potential PET-MAD, first guess at the structure, which DFT may not use (40 atoms): 18 s on 4 vCPUs (AMD EPYC).", "revPBE single point, 2 runs (40 atoms, 36 k-points, spin-polarised): 5 s each on 16 vCPUs (AMD EPYC).", "revPBE relaxation, 7 runs (40 atoms): from 4 s (18 k-points, 2 steps) to 25 s (36 k-points, 28 steps) on 16 vCPUs, summing to 69 s.", "revPBE single point with band energies, 2 runs (40 atoms, 18 k-points): 5 s (bands at 20 k-points) and 9 s (bands at 69 k-points) on 16 vCPUs (AMD EPYC).", "Together these used 26 vCPU-minutes."]}}